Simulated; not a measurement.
{"formula": "ZnRu2O6", "space_group": "P321", "property": "Mössbauer parameters", "of": {"nucleus": "99Ru"}, "method": {"name": "r²SCAN", "program": "dft", "known_error": "In our tests its isomer shifts missed 11 measured ones by 0.06 mm/s on average, of a range of 1.9."}, "notes": ["The parameters are for atoms at rest. Velocities are for the γ ray of 89.4 keV. The coupling is eQVzz, for the excited level's tabulated quadrupole moment Q of +231 mb (Stone, IAEA, INDC(NDS)-0833, 2021). A site's number counts its element's sites in the structure's order.", "The hyperfine field rests on the calculated magnetic order, leaves out its orbital and dipolar parts, which can be as large, and isn't given as a value. In our tests on two oxides, with parallel spins, it was 0.9 and 2.9 times the measured one.", "The isomer shift is against Ru metal, from the density at the nucleus by a straight line that is fitted to the measured shifts of 11 sites. Four of those are complex ions, which we calculated in salts of our own choice. We haven't compared this nucleus's calculated couplings with measured ones.", "The gradients are those of the magnetic state, whose order, uneven filling of the orbitals or slight distortion can give a site a gradient or an asymmetry that the structure's symmetry forbids.", "The gradient at Ru depends on how its open d shell is filled, which spin–orbit coupling, left out here, can change. In our tests on four salts of Fe with nearly degenerate d orbitals, the splittings were mostly 1.6 to 3 times too large.", "The remaining notes are on the crystal's structure and ground state.", "Without a U, r²SCAN can turn an insulating oxide or halide with moments into a metal.", "r²SCAN can give a metal moments that are too large, or that the real one lacks, and can choose the wrong order."], "caution": "The crystal's structure or ground state is in some doubt; see the notes after the results.", "values": {"sites": {"Ru1": {"isomer_shift_mm_per_s": -0.02, "quadrupole_coupling_mm_per_s": -0.16, "Vzz_1e21_V_per_m2": -2.05, "asymmetry": 0.62, "Vzz_axis": "at right angles to c", "contact_hyperfine_field_T": null}, "Ru2": {"isomer_shift_mm_per_s": -0.01, "quadrupole_coupling_mm_per_s": -0.16, "Vzz_1e21_V_per_m2": -2.09, "asymmetry": 0.49, "Vzz_axis": "at 65° to its shortest bond (to O)", "contact_hyperfine_field_T": null}}, "mean_isomer_shift_mm_per_s": -0.02}, "structure": {"cell": {"a": 8.578, "c": 4.321}, "sites": [["Zn", "1a", 0, 0, 0], ["Zn", "2d", "1/3", "2/3", 0.4996], ["Ru", "3e", 0.654, 0, 0], ["Ru", "3f", 0.3202, 0, 0.5], ["O", "6g", 0.1023, 0.5439, 0.7496], ["O", "6g", 0.1105, 0.8797, 0.7548], ["O", "6g", 0.2155, 0.7805, 0.254]], "relaxed_in": "r²SCAN", "starting_structure": "a calculated one from the Alexandria database"}, "ground_state": {"method": "r²SCAN", "program": "dft", "energy_above_hull_meV_per_atom": 45, "magnetic_order": "ferrimagnetic"}, "notes_on_the_results": {"notes": ["At Ru1 the calculation gives a contact hyperfine field of size 39.1 T.", "At Ru2 the calculation gives a contact hyperfine field of size 39.3 T.", "By Löwdin's projections, Ru1's d orbitals hold 6.01 electrons, and dxy + dx²−y² − (dxz + dyz)/2 − dz² is −0.01, with z along the axis of Vzz; Ru2's d orbitals hold 6.03 electrons, and dxy + dx²−y² − (dxz + dyz)/2 − dz² is −0.02, with z along the axis of Vzz. These counts move charge from anions to cations, so they compare only between sites with like neighbours, and to about 0.03 electron. A positive imbalance makes Vzz more positive, but uneven p orbitals, which aren't counted, often outweigh it.", "The remaining notes are on the crystal's structure and ground state.", "The crystal lies 45 meV per atom above another structure of this formula, one built by analogy with a form of MgRu₂O₆, in space group P4_2/mnm.", "Its opposed Ru moments are equal, as in an antiferromagnet, and it counts as ferrimagnetic only because no symmetry relates their sites.", "The ground state leaves out spin–orbit coupling, which is strong on Ru, and can change or remove the moments, and with them the order and any gap."]}, "run_times": {"this_property": ["r²SCAN single point with electric field gradients, 2 runs (27 atoms, spin-polarised): 76 s (250 k-points) and 93 s (360 k-points) on 16 vCPUs (AMD EPYC).", "r²SCAN single point (27 atoms, 360 k-points, spin-polarised): 2.0 min on 16 vCPUs (AMD EPYC).", "Together these used 78 vCPU-minutes."]}}